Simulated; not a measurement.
{"formula": "AsS5F", "space_group": "P1", "property": "infrared spectrum", "method": {"name": "r²SCAN+rVV10, from the harmonic vibrations at Γ and the Born charges, with the response to a field in r²SCAN", "program": "dft", "known_error": "In our tests of r²SCAN on 200 measured infrared and Raman lines of 41 crystals, half of the frequencies were within 1.6% and nine in ten within 7%, soft ones worst, but no intensity was compared with a measurement."}, "notes": ["By symmetry, the optical modes are 18A, seen in both Raman and infrared spectra.", "Only a few kinds of bond are examined in naming a mode's motion, so it may also stretch others.", "The lines are at their harmonic, transverse frequencies. Stability away from Γ wasn't calculated. Intensities are areas, averaged over directions and for a mole of the formula as it's written. A relative one has the largest as 100. Only the main shares of the kinetic energy are given.", "The remaining notes are on the crystal's structure and ground state.", "The gap in r²SCAN+rVV10 is typically 20 to 30% too narrow, by our tests."], "values": {"infrared_active_lines": 18, "strongest_line_cm-1": 554, "its_intensity_km_per_mol": 435, "total_intensity_km_per_mol": 809, "highest_polar_longitudinal_frequency_cm-1": 574, "lines": [{"frequency_cm-1": 32, "symmetry": "A", "relative_intensity": 0, "raman_active": true, "kinetic_energy": "S 85%"}, {"frequency_cm-1": 55, "symmetry": "A", "relative_intensity": 0, "raman_active": true, "kinetic_energy": "S 78%, As 17%"}, {"frequency_cm-1": 55, "symmetry": "A", "relative_intensity": 0, "raman_active": true, "kinetic_energy": "S 86%"}, {"frequency_cm-1": 79, "symmetry": "A", "relative_intensity": 0, "raman_active": true, "kinetic_energy": "S 74%, As 18%"}, {"frequency_cm-1": 96, "symmetry": "A", "relative_intensity": 0, "raman_active": true, "kinetic_energy": "S 68%, F 18%"}, {"frequency_cm-1": 131, "symmetry": "A", "relative_intensity": 7, "raman_active": true, "kinetic_energy": "S 45%, F 36%, As 19%"}, {"frequency_cm-1": 148, "symmetry": "A", "relative_intensity": 2, "raman_active": true, "kinetic_energy": "S 59%, F 37%"}, {"frequency_cm-1": 192, "symmetry": "A", "relative_intensity": 8, "raman_active": true, "kinetic_energy": "F 64%, S 22%", "motion": "turns AsF groups"}, {"frequency_cm-1": 219, "symmetry": "A", "relative_intensity": 0, "raman_active": true, "kinetic_energy": "S 100%"}, {"frequency_cm-1": 224, "symmetry": "A", "relative_intensity": 2, "raman_active": true, "kinetic_energy": "S 98%"}, {"frequency_cm-1": 244, "symmetry": "A", "relative_intensity": 11, "raman_active": true, "kinetic_energy": "S 49%, As 33%, F 17%"}, {"frequency_cm-1": 307, "symmetry": "A", "relative_intensity": 19, "raman_active": true, "kinetic_energy": "S 79%, As 19%"}, {"frequency_cm-1": 369, "symmetry": "A", "relative_intensity": 32, "raman_active": true, "kinetic_energy": "S 68%, As 30%"}, {"frequency_cm-1": 405, "symmetry": "A", "relative_intensity": 1, "raman_active": true, "kinetic_energy": "S 100%", "motion": "stretches S–S"}, {"frequency_cm-1": 410, "symmetry": "A", "relative_intensity": 1, "raman_active": true, "kinetic_energy": "S 100%", "motion": "stretches S–S"}, {"frequency_cm-1": 493, "symmetry": "A", "relative_intensity": 0, "raman_active": true, "kinetic_energy": "S 100%", "motion": "stretches S–S"}, {"frequency_cm-1": 521, "symmetry": "A", "relative_intensity": 1, "raman_active": true, "kinetic_energy": "S 100%", "motion": "stretches S–S"}, {"frequency_cm-1": 554, "symmetry": "A", "relative_intensity": 100, "raman_active": true, "kinetic_energy": "F 81%, As 18%", "motion": "stretches As–F"}]}, "structure": {"cell": {"a": 4.471, "b": 4.631, "c": 8.088, "alpha": 104.14, "beta": 88.26, "gamma": 100.81}, "sites": [["As", "1a", 0, 0, 0], ["S", "1a", 0.0301, 0.2191, 0.7771], ["S", "1a", 0.0584, 0.71, 0.3356], ["S", "1a", 0.3819, 0.7096, 0.5149], ["S", "1a", 0.6662, 0.4283, 0.3858], ["S", "1a", 0.7462, 0.5144, 0.869], ["F", "1a", 0.375, 0.9183, -0.0148]], "relaxed_in": "r²SCAN+rVV10", "starting_structure": "a calculated one from the Alexandria database"}, "ground_state": {"method": "r²SCAN+rVV10", "program": "dft", "energy_above_hull_meV_per_atom": 101, "magnetic_order": "none"}, "notes_on_the_results": {"notes": ["The Born charges, as means over directions and each element's atoms, are 2.26 for As, −0.18 for S and −1.34 for F. A line's dipole needn't follow from the mean Born charges, since their principal values run from 1.31 to 3.30 for As, from −1.50 to 0.58 for S and from −2.67 to −0.49 for F."]}, "run_times": {"this_property": ["r²SCAN+rVV10 finite-difference Γ-point phonons with their ground state (7 atoms, 168 k-points): 2.3 min on 16 vCPUs (Intel Xeon).", "r²SCAN DFPT permittivity and Born charges with their ground state (7 atoms, 168 k-points, further k-points of its own for the field's response): 42 s on 16 vCPUs (Intel Xeon).", "Together these used 48 vCPU-minutes."]}}